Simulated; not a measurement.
{"formula": "Ba6AsP2Cl3", "space_group": "C2/m", "property": "Bader charges", "method": {"name": "r²SCAN+rVV10, with Bader's analysis of the density", "program": "our DFT code", "known_error": "In our tests on over 100 crystals, our DFT code's and VASP's mean charges of an element differed by 0.01 e in the median, and by about 0.3 e at most, in perchlorates, where our DFT code's match a calculation with all the electrons."}, "notes": ["A Bader charge is not an oxidation state: in a salt it's usually smaller, and in an alloy it also counts how the atoms share the space.", "Our own script averages the atoms' charges, and gives any maximum of the density on a bond between two like atoms of a non-metal or metalloid to those atoms.", "The remaining notes are on the crystal's structure and ground state.", "The gap in r²SCAN+rVV10 is typically 20 to 30% too narrow, by our tests."], "structure": {"cell": {"a": 8.091, "b": 14.015, "c": 7.914, "beta": 109.93}, "sites": [["Ba", "4i", 0.2615, 0, 0.7714], ["Ba", "8j", 0.2448, 0.1688, 0.2279], ["As", "2a", 0, 0, 0], ["P", "4g", 0, 0.3334, 0], ["Cl", "2d", 0, 0.5, 0.5], ["Cl", "4h", 0, 0.1664, 0.5]], "relaxed_in": "r²SCAN+rVV10", "starting_structure": "a calculated one from the Alexandria database"}, "values": {"mean_charges_e": {"Ba": 1.38, "As": -1.86, "P": -1.89, "Cl": -0.88}, "mean_basin_volumes_Å3": {"Ba": 29.9, "As": 46.1, "P": 43.2, "Cl": 36.7}}, "ground_state": {"method": "r²SCAN+rVV10", "program": "our DFT code", "energy_above_hull_meV_per_atom": 0, "magnetic_order": "none"}, "run_times": {"this_property": ["Our DFT code, r²SCAN+rVV10 single point with Bader charges (12 atoms, 96 k-points): 21 s on 16 vCPUs (Intel Xeon)."]}}